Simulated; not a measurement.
{"formula": "CeSc3(BO3)4", "space_group": "R32", "property": "lattice thermal conductivity", "of": {"temperature_K": 600}, "method": {"name": "the phonons' Boltzmann equation by relaxation times, with three-phonon and isotope scattering but none by spins, and wave-like tunnelling between branches, on forces from r²SCAN+U", "program": "The DFT code and phono3py 4.13, with our own scripts for the force constants", "known_error": "In our tests near 300 K, some in PBEsol, crystals that were too anharmonic for this method or had imaginary modes came out at 0.3 to 4 times the measured value."}, "notes": ["The forces are those of the ferromagnetic state that was calculated, at 0 K. Heat that the spins carry is left out, and so is their scattering of phonons. That scattering would lower the lattice's part, above all where the spins are disordered. In our test at 300 K, MnF₂, MnO and MnTe, and NiO and Fe₂O₃ with a U, came out at 0.7 to 1.4 times their measured conductivities, but Cr₂O₃ at 3.4 times.", "An element's sites are numbered in the order in which the structure lists them.", "Wavevectors q are in the reciprocal axes of the conventional cell.", "The remaining notes are on the crystal's structure and ground state.", "In our tests on UO₂, CeO₂ and CeF₃, the gap in r²SCAN+U was about 1 to 3 eV too narrow (against the measured gaps in Chen and Kaltsoyannis, J. Phys. Chem. C 126, 11426, 2022; Lukens et al., Chemical Science, 2023; and Itoh et al., Journal of Luminescence, 2009).", "r²SCAN+U can choose the wrong magnetic order, or give one to a crystal that really has none."], "caution": "Some of these results are doubtful; see the notes after them.", "structure": {"cell": {"a": 9.818, "c": 7.959}, "sites": [["Ce", "3a", 0, 0, 0], ["Sc", "9d", 0.4515, 0, 0], ["B", "3b", 0, 0, 0.5], ["B", "9e", 0.5503, 0, 0.5], ["O", "9e", 0.1404, 0, 0.5], ["O", "9e", 0.4101, 0, 0.5], ["O", "18f", 0.0206, 0.8082, 0.1812]], "relaxed_in": "r²SCAN+U (U = 1 eV on Ce)", "starting_structure": "a measured one from the Crystallography Open Database"}, "values": {"conductivity_W_per_m_K": null}, "ground_state": {"method": "r²SCAN+U", "program": "dft", "energy_above_hull_meV_per_atom": 0, "magnetic_order": "ferromagnetic", "kind_of_order_is_decided_in_this_method": false}, "notes_on_the_results": {"notes": ["The conductivity isn't settled, since the fitted force constants give imaginary phonons, among them one of 5i cm⁻¹ at q = (1, 0, 0), a wave that triples the cell (in the Brillouin zone of R32), with 81% of its kinetic energy on O (67% on O2 and 11% on O3) and 12% on Sc, which may be the fit's error or a real instability.", "With the imaginary modes simply left out, phono3py gives 2.4 W/(m K) at 600 K, as a mean over directions, with principal values from 2.4 to 2.5. That is by relaxation times and tunnelling, and without four-phonon scattering. It may be far off, and counts as no value. In our test in DFT, five real crystals with modes of up to 110i cm⁻¹ came out at 0.3 to 1.9 times their measured conductivities.", "Its harmonic spectrum, by frozen waves, leaves it unsettled whether any mode is imaginary. The lowest came out at 17i cm⁻¹ at q = (1, 0, 0).", "The remaining notes are on the crystal's structure and ground state.", "Learned potentials relaxed some other structures of this formula and put them higher, and DFT didn't calculate them, so one may still be lower.", "The magnetic order is undecided, since the lowest states are too close to rank with confidence."]}, "run_times": {"this_property": ["Drawing of randomly displaced supercells: 2 s on 4 vCPUs (AMD EPYC).", "r²SCAN+U single point, 74 runs (spin-polarised): from 61 s (60 atoms, 4 k-points) to 10 min (100 atoms, 4 k-points) on 16 vCPUs (AMD EPYC), summing to 4.7 h.", "PBEsol+U single point, 5 runs (20 atoms, spin-polarised): from 7 s (3×3×3 k-mesh, light settings) to 46 s (176 k-points) on 4 vCPUs (AMD EPYC), summing to 1.8 min.", "PBEsol+U search for the lowest filling of the orbitals, 2 runs (20 atoms, 3×3×3 k-mesh, spin-polarised, light settings): 10 to 51 s each on 4 vCPUs (AMD EPYC).", "PBEsol+U relaxation (20 atoms, 54 k-points, spin-polarised, 5 steps): 32 s on 16 vCPUs (AMD EPYC).", "PBEsol+U single point with band energies, 2 runs (20 atoms, 176 k-points, spin-polarised): 24 s (bands at 37 k-points) and 31 s (bands at 57 k-points) on 16 vCPUs (AMD EPYC).", "PBEsol+U DFPT permittivity and Born charges with their ground state (20 atoms, 54 k-points, spin-polarised): 1.8 min on 16 vCPUs (AMD EPYC).", "phono3py, harmonic phonons, after a fit of force constants to given forces (20 atoms, 375 q-points): 75 s on 16 vCPUs (AMD EPYC).", "phono3py, phonon Boltzmann transport by relaxation times with three-phonon scattering, after a fit of force constants to given forces (20 atoms, 375 q-points): 2.2 min on 16 vCPUs (AMD EPYC).", "Together these used 77 vCPU-hours."]}}